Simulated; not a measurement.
{"formula": "Sr6TeSe3S2", "space_group": "C2/m", "property": "infrared spectrum", "method": {"name": "r²SCAN+rVV10, from the harmonic vibrations at Γ and the Born charges, with the response to a field in r²SCAN", "program": "dft", "known_error": "In our tests of r²SCAN on 200 measured infrared and Raman lines of 41 crystals, half of the frequencies were within 1.6% and nine in ten within 7%, soft ones worst, but no intensity was compared with a measurement."}, "notes": ["By symmetry, the optical modes are 10Ag + 5Bg, seen in Raman spectra alone; and 6Au + 12Bu, seen in infrared spectra alone.", "Only a few kinds of bond are examined in naming a mode's motion, so it may also stretch others.", "The lines are at their harmonic, transverse frequencies. Stability away from Γ wasn't calculated. Intensities are areas, averaged over directions and for a mole of the formula as it's written. A relative one has the largest as 100, and is null where symmetry forbids the line. Brackets give the direction of the field that is absorbed. Only the main shares of the kinetic energy are given.", "The values leave out spin–orbit coupling.", "The remaining notes are on the crystal's structure and ground state.", "The gap in r²SCAN+rVV10 is typically 20 to 30% too narrow, by our tests.", "With spin–orbit coupling a gap in r²SCAN+rVV10 is usually too narrow, so it needn't be nearer the real one than the gap without."], "caution": "Some of these results are doubtful; see the notes after them.", "structure": {"cell": {"a": 19.232, "b": 4.412, "c": 8.846, "beta": 103.22}, "sites": [["Sr", "4i", 0.1696, 0, 0.5786], ["Sr", "4i", 0.1718, 0, 0.0929], ["Sr", "4i", 0.4969, 0, 0.736], ["Te", "2a", 0, 0, 0], ["Se", "2c", 0, 0, 0.5], ["Se", "4i", 0.3346, 0, 0.1693], ["S", "4i", 0.3317, 0, 0.663]], "relaxed_in": "r²SCAN+rVV10", "starting_structure": "a calculated one from the Alexandria database"}, "values": {"infrared_active_lines": 18, "strongest_line_cm-1": 167, "its_intensity_km_per_mol": 427, "total_intensity_km_per_mol": 2936, "highest_polar_longitudinal_frequency_cm-1": 245, "lines": [{"frequency_cm-1": 56, "symmetry": "Au (∥ b)", "relative_intensity": 0, "raman_active": false, "kinetic_energy": "Sr 52%, Te 26%, Se 20%"}, {"frequency_cm-1": 56, "symmetry": "Bu (⊥ b)", "relative_intensity": 0, "raman_active": false, "kinetic_energy": "Sr 52%, Te 24%, Se 21%"}, {"frequency_cm-1": 66, "symmetry": "Bg", "relative_intensity": null, "raman_active": true, "kinetic_energy": "Sr 64%, Se 31%"}, {"frequency_cm-1": 67, "symmetry": "Ag", "relative_intensity": null, "raman_active": true, "kinetic_energy": "Sr 65%, Se 28%"}, {"frequency_cm-1": 78, "symmetry": "Bu (⊥ b)", "relative_intensity": 2, "raman_active": false, "kinetic_energy": "Sr 50%, Te 28%, Se 20%"}, {"frequency_cm-1": 82, "symmetry": "Ag", "relative_intensity": null, "raman_active": true, "kinetic_energy": "Sr 87%"}, {"frequency_cm-1": 90, "symmetry": "Au (∥ b)", "relative_intensity": 2, "raman_active": false, "kinetic_energy": "Sr 97%"}, {"frequency_cm-1": 91, "symmetry": "Bg", "relative_intensity": null, "raman_active": true, "kinetic_energy": "Sr 94%"}, {"frequency_cm-1": 103, "symmetry": "Ag", "relative_intensity": null, "raman_active": true, "kinetic_energy": "Sr 87%"}, {"frequency_cm-1": 115, "symmetry": "Bu (⊥ b)", "relative_intensity": 13, "raman_active": false, "kinetic_energy": "Sr 79%"}, {"frequency_cm-1": 117, "symmetry": "Au (∥ b)", "relative_intensity": 45, "raman_active": false, "kinetic_energy": "Se 68%, Sr 20%", "motion": "stretches Sr–Se"}, {"frequency_cm-1": 118, "symmetry": "Bu (⊥ b)", "relative_intensity": 55, "raman_active": false, "kinetic_energy": "Se 62%, Sr 35%", "motion": "stretches Sr–Se"}, {"frequency_cm-1": 118, "symmetry": "Bg", "relative_intensity": null, "raman_active": true, "kinetic_energy": "Sr 58%, Se 38%", "motion": "stretches Sr–Se"}, {"frequency_cm-1": 120, "symmetry": "Au (∥ b)", "relative_intensity": 3, "raman_active": false, "kinetic_energy": "Te 43%, Se 43%"}, {"frequency_cm-1": 125, "symmetry": "Bg", "relative_intensity": null, "raman_active": true, "kinetic_energy": "Sr 74%, Se 25%", "motion": "stretches Sr–Se"}, {"frequency_cm-1": 128, "symmetry": "Ag", "relative_intensity": null, "raman_active": true, "kinetic_energy": "Se 60%, Sr 39%", "motion": "stretches Sr–Se"}, {"frequency_cm-1": 129, "symmetry": "Bu (⊥ b)", "relative_intensity": 24, "raman_active": false, "kinetic_energy": "Se 63%, Sr 20%, Te 17%", "motion": "stretches Sr–Se"}, {"frequency_cm-1": 131, "symmetry": "Bu (⊥ b)", "relative_intensity": 57, "raman_active": false, "kinetic_energy": "Se 50%, Sr 28%, Te 21%", "motion": "stretches Sr–Se"}, {"frequency_cm-1": 137, "symmetry": "Bu (⊥ b)", "relative_intensity": 26, "raman_active": false, "kinetic_energy": "Se 36%, Sr 30%, Te 30%"}, {"frequency_cm-1": 138, "symmetry": "Ag", "relative_intensity": null, "raman_active": true, "kinetic_energy": "Sr 74%, Se 23%"}, {"frequency_cm-1": 140, "symmetry": "Bu (⊥ b)", "relative_intensity": 10, "raman_active": false, "kinetic_energy": "Sr 61%, Te 18%"}, {"frequency_cm-1": 150, "symmetry": "Ag", "relative_intensity": null, "raman_active": true, "kinetic_energy": "Sr 53%, Se 46%", "motion": "stretches Sr–Se"}, {"frequency_cm-1": 156, "symmetry": "Ag", "relative_intensity": null, "raman_active": true, "kinetic_energy": "Sr 84%"}, {"frequency_cm-1": 164, "symmetry": "Bu (⊥ b)", "relative_intensity": 54, "raman_active": false, "kinetic_energy": "Sr 56%, Se 30%", "motion": "stretches Sr–Se"}, {"frequency_cm-1": 165, "symmetry": "Au (∥ b)", "relative_intensity": 75, "raman_active": false, "kinetic_energy": "Sr 48%, Se 43%", "motion": "stretches Sr–Se"}, {"frequency_cm-1": 167, "symmetry": "Au (∥ b)", "relative_intensity": 100, "raman_active": false, "kinetic_energy": "S 85%", "motion": "stretches Sr–S"}, {"frequency_cm-1": 167, "symmetry": "Bu (⊥ b)", "relative_intensity": 55, "raman_active": false, "kinetic_energy": "Sr 51%, Se 39%", "motion": "stretches Sr–Se"}, {"frequency_cm-1": 171, "symmetry": "Bg", "relative_intensity": null, "raman_active": true, "kinetic_energy": "S 90%", "motion": "stretches Sr–S"}, {"frequency_cm-1": 174, "symmetry": "Ag", "relative_intensity": null, "raman_active": true, "kinetic_energy": "Sr 91%"}, {"frequency_cm-1": 189, "symmetry": "Bu (⊥ b)", "relative_intensity": 88, "raman_active": false, "kinetic_energy": "S 72%, Sr 20%", "motion": "stretches Sr–S"}, {"frequency_cm-1": 195, "symmetry": "Ag", "relative_intensity": null, "raman_active": true, "kinetic_energy": "S 81%", "motion": "stretches Sr–S"}, {"frequency_cm-1": 202, "symmetry": "Bu (⊥ b)", "relative_intensity": 77, "raman_active": false, "kinetic_energy": "S 85%", "motion": "stretches Sr–S"}, {"frequency_cm-1": 212, "symmetry": "Ag", "relative_intensity": null, "raman_active": true, "kinetic_energy": "S 88%", "motion": "stretches Sr–S"}]}, "ground_state": {"method": "r²SCAN+rVV10", "program": "dft", "energy_above_hull_meV_per_atom": 30, "magnetic_order": "none"}, "notes_on_the_results": {"notes": ["The second strongest line, at 189 cm⁻¹, is 88% as strong as the strongest, so a small error could make them change places.", "The Born charges, as means over directions and each element's atoms, are 2.35 for Sr, −2.14 for Te, −2.34 for Se and −2.47 for S."]}, "run_times": {"this_property": ["r²SCAN+rVV10 finite-difference Γ-point phonons with their ground state (12 atoms, 36 k-points): 2.1 min on 16 vCPUs (Intel Xeon).", "r²SCAN DFPT permittivity and Born charges with their ground state (12 atoms, 36 k-points, further k-points of its own for the field's response): 50 s on 16 vCPUs (AMD EPYC).", "Together these used 46 vCPU-minutes."]}}